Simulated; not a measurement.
{"formula": "Tl3RuBr2F6", "space_group": "C2/m", "property": "Bader charges", "method": {"name": "r²SCAN, with Bader's analysis of the density", "program": "our DFT code", "known_error": "In our tests on over 100 crystals, our DFT code's and VASP's mean charges of an element differed by 0.01 e in the median, and by about 0.3 e at most, in perchlorates, where our DFT code's match a calculation with all the electrons."}, "notes": ["Sites are numbered by element in the order of the structure's list, and are given only where an element's atoms differ by 0.05 e or more.", "A Bader charge is not an oxidation state: in a salt it's usually smaller, and in an alloy it also counts how the atoms share the space.", "Our own script averages the atoms' charges, and gives any maximum of the density on a bond between two like atoms of a non-metal or metalloid to those atoms.", "Electrons between the atoms, as in an electride, count as an atom's unless the density has a maximum there.", "The values leave out spin–orbit coupling.", "The remaining notes are on the crystal's structure and ground state.", "Without a U, r²SCAN can turn an insulating oxide or halide with moments into a metal.", "The magnetic orders were compared without spin–orbit coupling, which is strong on Ru, and can change which is lowest.", "r²SCAN can give a metal moments that are too large, or that the real one lacks, and can choose the wrong order."], "caution": "The crystal's structure or ground state is in some doubt; see the notes after the results.", "values": {"mean_charges_e": {"Tl": 0.79, "Ru": 2.48, "Br": -0.62, "F": -0.6}, "charges_of_unlike_sites_e": {"Tl1": 0.83, "Tl2": 0.76}, "mean_basin_volumes_Å3": {"Tl": 32.4, "Ru": 9.6, "Br": 38.9, "F": 16.9}}, "structure": {"cell": {"a": 15.51, "b": 7.634, "c": 5.028, "beta": 91.71}, "sites": [["Tl", "2a", 0, 0, 0], ["Tl", "4f", 0.25, 0.25, 0.5], ["Ru", "2d", 0, 0.5, 0.5], ["Br", "4i", 0.2033, 0, 0.0011], ["F", "4i", 0.3912, 0, 0.6569], ["F", "8j", 0.0409, 0.3228, 0.73]], "relaxed_in": "r²SCAN", "starting_structure": "a calculated one from the Alexandria database"}, "ground_state": {"method": "r²SCAN", "program": "our DFT code", "energy_above_hull_meV_per_atom": 77, "magnetic_order": "antiferromagnetic", "kind_of_order_is_decided_in_this_method": false}, "notes_on_the_results": {"notes": ["The basins leave out 4% of the cell, where the density is under 0.001 electrons per bohr³.", "The remaining notes are on the crystal's structure and ground state.", "The magnetic order is undecided, since the lowest states are too close to rank with confidence."]}, "run_times": {"this_property": ["Our DFT code, r²SCAN single point with Bader charges (24 atoms, 192 k-points, spin-polarised): 2.6 min on 16 vCPUs (Intel Xeon)."]}}